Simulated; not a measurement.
{"formula": "ZnTe", "space_group": "F-43m", "property": "the gap and the moments in HISS, a hybrid with two range separations", "method": {"name": "a middle-range hybrid, starting from the crystal as relaxed in r²SCAN+rVV10", "program": "dft", "run_in": "HISS", "in_general": "HISS has exact exchange only at middle range (Lucero et al., 2012). Spin–orbit coupling and zero-point motion are left out. Allowing for those, in our tests it usually beat HSE06 in main-group semiconductors above 1.5 eV (tetrahedral ones mostly within 0.3), copper and silver halides, and wide-gap ionic crystals, though there it stays too narrow. Narrower gaps were too wide, and transition-metal oxides' by up to 3 eV. The DFT code gives the levels and the moments, and our own scripts find the band edges among them.", "caveats": ["Spin–orbit coupling, which is left out, may narrow this gap. In our tests on 257 tellurides, pooled over methods from PBE and r²SCAN to hybrids and G₀W₀, it took 0.2 eV off the gap in the median, and up to 0.6.", "The authors of HISS fitted its three parameters partly to the band gaps of a small set of solids, and this crystal may have been among them."]}, "notes": ["The DFT code calculated the crystal as relaxed in r²SCAN+rVV10, with no atom moved, in HISS, which has exact exchange only at middle range, on PBE: at most 36%, where two electrons are 0.8 Å apart, and none where they meet or are far apart."], "structure": {"cell": {"a": 6.082}, "sites": [["Zn", "4a", 0, 0, 0], ["Te", "4c", 0.25, 0.25, 0.25]], "relaxed_in": "r²SCAN+rVV10", "starting_structure": "a measured one from the Crystallography Open Database"}, "values": {"band_gap_by_HISS_in_eV": 2.7, "excess_of_the_least_direct_gap_over_the_band_gap_by_HISS_in_eV": 0}, "notes_on_the_results": {"notes": ["Band gap (HISS): 2.70 eV, direct, at Γ. Spin–orbit coupling, which is left out, may narrow this gap. In our tests on 257 tellurides, pooled over methods from PBE and r²SCAN to hybrids and G₀W₀, it took 0.2 eV off the gap in the median, and up to 0.6. r²SCAN+rVV10's own gap is 1.83 eV, and direct."]}, "run_times": {"this_calculation": ["HISS single point with band energies (2 atoms, 6×6×6 k-mesh, bands at 3 k-points): 10 s on 16 vCPUs (Intel Xeon)."]}}